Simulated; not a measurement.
{"formula": "MgNb2O6", "space_group": "P2_1/c", "property": "spin–orbit splittings at the band edges", "method": {"name": "r²SCAN with spin–orbit coupling", "program": "dft", "known_error": "In our tests on 11 semiconductors with no atom heavier than tellurium, r²SCAN's split-off energies were typically 5% under the measured ones (in Carrier and Wei, arXiv:cond-mat/0403409), while its gaps are usually too narrow, and its spin splittings have had only one test against measurement (Sakano et al., arXiv:1205.3005)."}, "notes": ["The bands, and so the gap, were made self-consistent with spin–orbit coupling, with no atom moved.", "The crystal has an inversion, which with time reversal keeps every level twofold, so no band's spins are split.", "Coordinates of k are in the reciprocal axes of the conventional cell.", "The remaining notes are on the crystal's structure and ground state.", "In a wide-gap oxide of Ti, V, Nb, Ta, Mo or W, the gap in r²SCAN is typically 0 to 15% below the measured edge of absorption, by our tests."], "values": {"r²SCAN_gap_without_the_coupling_eV": 3.46, "r²SCAN_gap_with_the_coupling_eV": 3.45, "valence_top_at": "near k = (0, 0.08, 0)", "conduction_bottom_at": "near k = (0.37, 0, −0.54)", "valence_spin_splitting_meV": 0, "valence_spin_splitting_coefficient_α_eV_Å": 0, "conduction_spin_splitting_meV": 0, "conduction_spin_splitting_coefficient_α_eV_Å": 0}, "measured": ["Measured on MgNb2O6 (Pbcn): optical gap 4.2 eV (single crystal, 15 K, optical absorption edge)."], "structure": {"cell": {"a": 5.229, "b": 4.779, "c": 9.949, "beta": 120.06}, "sites": [["Mg", "2a", 0, 0, 0], ["Nb", "4e", 0.3192, 0.0474, 0.8144], ["O", "4e", 0.0032, 0.2289, 0.1767], ["O", "4e", 0.3361, 0.1897, 0.9974], ["O", "4e", 0.3528, 0.7415, 0.6801]], "relaxed_in": "r²SCAN", "starting_structure": "a calculated one from the Alexandria database"}, "ground_state": {"method": "r²SCAN", "program": "dft", "energy_above_hull_meV_per_atom": 81, "magnetic_order": "none"}, "notes_on_the_results": {"notes": ["Without the coupling, neither edge is a threefold level that lies clear of the other bands, so no split-off energy is given.", "The remaining notes are on the crystal's structure and ground state.", "The crystal lies 81 meV per atom above another structure of this formula, a measured one (COD 9012222) in space group Pbcn."]}, "run_times": {"this_property": ["r²SCAN+SOC single point with band energies (18 atoms, 48 k-points, with a search for the band edges over many further k-points): 16 s on 16 vCPUs (AMD EPYC)."]}}